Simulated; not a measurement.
{"formula": "ThAgIn", "space_group": "P6_3/mmc", "property": "vacancy", "of": {"defect": "In vacancy", "charge": 0}, "method": {"name": "r²SCAN supercell, relaxed in a fixed cell", "program": "dft", "known_error": "In 25 pure metals the vacancy's energy was 0.3 eV from the measured one on average and up to 1.1 eV off; no alloy or metallic compound was checked, and of magnetic compounds only two oxides, whose O vacancies were 0.3 and 0.9 eV too high."}, "notes": ["The values leave out spin–orbit coupling."], "structure": {"cell": {"a": 4.981, "c": 6.891}, "sites": [["Th", "2a", 0, 0, 0], ["Ag", "2c", "1/3", "2/3", 0.25], ["In", "2d", "1/3", "2/3", 0.75]], "relaxed_in": "r²SCAN", "starting_structure": "a calculated one from the Open Quantum Materials Database"}, "values": {"formation_energy_with_its_atom_put_in_its_element_eV": null, "element_as": null, "change_of_net_moment_muB": null}, "ground_state": {"method": "r²SCAN", "program": "dft", "energy_above_hull_meV_per_atom": 16, "magnetic_order": "none"}, "notes_on_the_results": {"notes": ["Its energy isn't settled. One Ag lies 9.0 Å away, about as far as the supercell reaches, yet its bond to one In, which is 6.7 Å from the defect, goes from 3.45 to 3.70 Å. So the distortion may be that of the defect and its copies together, and a lone one's may differ. In a supercell of 48 atoms that repeats every 10.0 Å, the calculation gave 1.61 eV for the vacancy, against tetragonal In (space group I4/mmm). A lone vacancy's energy in this crystal may be very different, so nothing here counts as a value. A learned potential (PET-OMat) gave DFT its first guess.", "The remaining notes are on the crystal's structure and ground state.", "The crystal lies 16 meV per atom above another structure of this formula, one from OQMD in space group P-6m2."]}, "run_times": {"this_property": ["The learned potential PET-OMat, relaxations of a supercell with a vacancy (47 atoms, 1 defect position): 16 s on 16 vCPUs (AMD EPYC).", "r²SCAN relaxation in a fixed cell, 3 runs (18 k-points): from 37 s (47 atoms, 4 steps) to 78 s (47 atoms, 7 steps) on 16 vCPUs (Intel Xeon), summing to 2.5 min.", "r²SCAN single point, 5 runs (47 atoms): from 57 s (18 k-points, spin-polarised) to 3.2 min (180 k-points) on 16 vCPUs, summing to 9.9 min.", "r²SCAN single point, 3 runs: from 9 s (6 atoms, 144 k-points) to 2.2 min (47 atoms, 18 k-points) on 4 vCPUs (Intel Xeon), summing to 2.8 min.", "Together these used 3.6 vCPU-hours.", "Its runs, timed or not, include those on the perfect crystal, but not any shared ones behind its element's energy."]}}